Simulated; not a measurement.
{"formula": "Cu8In3Sn", "space_group": "R3m", "property": "Bader charges", "method": {"name": "r²SCAN, with Bader's analysis of the density", "program": "our DFT code", "known_error": "In our tests on over 100 crystals, our DFT code's and VASP's mean charges of an element differed by 0.01 e in the median, and by about 0.3 e at most, in perchlorates, where our DFT code's match a calculation with all the electrons."}, "notes": ["A Bader charge is not an oxidation state: in a salt it's usually smaller, and in an alloy it also counts how the atoms share the space.", "Our own script averages the atoms' charges, and gives any maximum of the density on a bond between two like atoms of a non-metal or metalloid to those atoms.", "Electrons between the atoms, as in an electride, count as an atom's unless the density has a maximum there.", "The values leave out spin–orbit coupling.", "The remaining notes are on the crystal's structure and ground state.", "r²SCAN puts grey tin, the reference for Sn, about 0.1 eV per atom too far below white tin, the metal (against the real difference in Mehl et al., arXiv:2010.07168). So a metal's formation energy can be about 0.1 eV too high for each Sn atom, as our fit to measured intermetallics also finds, with a wide scatter. That changes its energy above the hull only where elemental Sn is a competing phase."], "structure": {"cell": {"a": 5.007, "c": 24.495}, "sites": [["Cu", "3a", 0, 0, 0], ["Cu", "3a", 0, 0, 0.5], ["Cu", "9b", 0.1666, 0.8334, 0.0833], ["Cu", "9b", 0.1665, 0.8335, 0.5831], ["In", "3a", 0, 0, 0.1857], ["In", "3a", 0, 0, 0.6892], ["In", "3a", 0, 0, 0.8132], ["Sn", "3a", 0, 0, 0.3118]], "relaxed_in": "r²SCAN", "starting_structure": "a calculated one from the Alexandria database"}, "values": {"mean_charges_e": {"Cu": -0.18, "In": 0.42, "Sn": 0.22}, "mean_basin_volumes_Å3": {"Cu": 13.1, "In": 17.7, "Sn": 19.8}}, "ground_state": {"method": "r²SCAN", "program": "our DFT code", "energy_above_hull_meV_per_atom": 26, "magnetic_order": "none"}, "run_times": {"this_property": ["Our DFT code, r²SCAN single point with Bader charges (12 atoms, 500 k-points): 53 s on 4 vCPUs (AMD EPYC)."]}}